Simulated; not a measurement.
{"film": "amorphous InGaZnO₄", "defect": "one added H", "method": "Plane-wave PAW DFT in VASP 6.6.1, with the potentials In_d, Ga_d_GW, Zn, O and H, at 450 eV, in a periodic amorphous cell of about 72 metal atoms, made self-consistent at the one k-point (¼, ¼, ¼). Each run begins with a rough one in PBEsol, which in a charged cell gives a BRMIX warning, as it starts from neutral atoms. Every run is a single point at a structure that r²SCAN relaxed in our DFT code, in a cell that a learned potential had quenched. A defect's structure is a minimum from a search about one site. It needn't be the lowest there, nor its charge the stable one. The cell has one defect for about 100 O, and a uniform background cancels any charge. Its O are matched to the perfect film's by the least movement, which also names any vacant site, and a distance from the defect is from the nearest of that site and its H. r²SCAN and LAK are meta-GGAs, and HSE06 is a screened hybrid. A quadrupole coupling, as NMR sees it, is C_Q = eQV_zz/h, where V_zz is the largest principal value in size of the electric field gradient at the nucleus, with the atoms at rest and no spin. η is that tensor's asymmetry, from 0 to 1, and near 1 the sign of C_Q means little. Q is 2.85783 for ²H, −25.58 for ¹⁷O, 772 for ¹¹⁵In, 107 for ⁷¹Ga and 122 for ⁶⁷Zn, in mb (Pyykkö, Mol. Phys. 116, 1328, 2018), the last good to 8%. The cores are frozen, so their polarisation is left out. The atoms described are any H, any hydroxyl's O, the nearest metal to any H on metal and, where electrons are trapped, the nearby metal or pair of metals whose spheres gain most s electrons in r²SCAN. Beside an H, those must also match the metals that hold the electrons in our DFT code. If that leaves no O or no metal, the most changed one is added, which is that within 4 Å whose 1s level the defect moves most, up or down. In, Ga and Zn count as bonded to O within 2.65, 2.35 and 2.5 Å, and to H within 2.45, 2.2 and 2.25, and H to O within 1.3.", "film's_making": "The film is modelled by 8 cubic, periodic and stoichiometric cells of 168 atoms, with no surface and no hydrogen of their own. A learned potential cooled each from a melt, at 10 K/ps from 1,900 to 700 K, at no pressure. r²SCAN relaxed the cells to zero pressure, though a cube keeps a shear stress of about 1 GPa, and aged them: it put a vacancy (neutral, and +2) or a proton at each O, or a hydride beside each metal atom, relaxed, undid that and relaxed again, and kept any form that was over 0.04 eV lower with no O–O or metal–metal bond. A wider search can still find lower ones. A sputtered or ALD film isn't made so, and its structure may differ.", "known_errors": "Against PySCF's r²SCAN with all electrons in 11 small molecules, the gradients at In, Ga and Zn were on average 10 to 12% too small with the usual potentials, and 2 to 4% with semicore ones, which free the next s and p shells. With either they were about 4% too small at O, and 3% too large at H. In four cells of amorphous InGaZnO₄, semicore potentials raised In's by 10%, Ga's by 9% and Zn's by 4%. No value here is corrected for that. In five defects' cells with the usual potentials, a cutoff of 600 eV or four k-points moved an element's in r²SCAN by under 1% on average. No larger cell was tried, and no second code has repeated a film.", "lab_check": "Against seven measured couplings of Zn, Ga and O in crystalline oxides and hydroxides, r²SCAN's median miss was 20%, which misses our bar of 15%, LAK's 20% and HSE06's 18%. r²SCAN's were 20 to 26% too small at three Ga, 43% at the one Zn, and up to 17% too large at three O. With semicore potentials, which we tried afterwards, its median miss was 18%. We found none at In or H, or in a film.", "series": "Quadrupole couplings: added H atoms in amorphous InGaZnO₄", "cell": {"name": "cell 6, site 92", "atoms_with_no_defect": "In24 Ga24 Zn24 O96", "side_Å": 12.75, "film's_density_g/cm³": 5.84}, "charge": "+1", "hydrogen_is": "a hydroxyl", "atoms_within_4_Å_of_the_defect_or_described_below,_by_their_numbers_in_this_cell,_xyz_in_Å": "H 168: 0.00 0.00 0.00; O 84: -0.41 0.01 0.89; O 120: 0.32 -0.63 -1.87; Zn 58: 1.22 -0.46 1.94; O 92: -1.82 1.35 -0.85; In 10: -2.47 -0.40 0.35; Zn 65: 0.31 -2.38 -0.88; Ga 31: -0.34 2.55 -0.44; O 164: 1.69 -1.91 0.80; O 104: 1.39 2.17 -0.92; Zn 60: -1.38 0.11 -2.38; O 163: -1.55 -2.38 -0.11; Zn 66: 1.96 0.36 -2.34; Zn 68: -0.99 1.64 2.43; O 140: 2.86 0.60 1.42; O 103: -0.32 3.02 1.33; O 128: 0.80 0.96 3.24; O 167: -2.53 0.28 2.54; O 116: -2.98 -0.95 -1.91; Ga 28: 3.24 1.96 0.06; O 160: 3.57 0.49 -1.21; In 0: 3.63 -1.36 0.00", "about_this_form": ["A wider search in r²SCAN has since found a lower form at this site and charge."], "nuclei": [{"nucleus": "²H of atom 168", "is": "a hydroxyl's H", "neighbours_(and_how_many_O_each_metal_has)": "nearest O at 0.978 and 2.00 Å; its O has Zn at 1.99 Å (4 O), In at 2.18 Å (6 O), Zn at 2.31 Å (5 O)", "C_Q_MHz": {"r²SCAN": 0.255, "LAK": 0.253, "HSE06": 0.256}, "η": {"r²SCAN": 0.06, "LAK": 0.06, "HSE06": 0.05}}, {"nucleus": "¹⁷O of atom 84", "is": "a hydroxyl's O", "neighbours_(and_how_many_O_each_metal_has)": "Zn at 1.99 Å (4 O), In at 2.18 Å (6 O), Zn at 2.31 Å (5 O); H at 0.978 Å", "from_the_defect_Å": 0.98, "in_the_perfect_film": "Zn at 1.91 Å (4 O), Zn at 2.06 Å (5 O), In at 2.09 Å (5 O), In at 2.28 Å (6 O)", "moved_from_there_Å": 0.95, "in_the_perfect_film_in_r²SCAN": {"C_Q_MHz": -2.74, "η": 0.61}, "C_Q_MHz": {"r²SCAN": -6.32, "LAK": -6.66, "HSE06": -6.32}, "η": {"r²SCAN": 0.76, "LAK": 0.67, "HSE06": 0.8}}, {"nucleus": "⁶⁷Zn of atom 68", "is": "the most changed metal within 4 Å", "neighbours": "O at 1.89, 2.06, 2.07, 2.07 and 2.31 Å; nearest metal In at 2.98 Å", "from_the_defect_Å": 3.09, "in_the_perfect_film": "O at 1.91, 2.06, 2.08, 2.12 and 2.13 Å; nearest metal Zn at 2.95 Å", "moved_from_there_Å": 0.04, "in_the_perfect_film_in_r²SCAN": {"C_Q_MHz": 18.7, "η": 0.69}, "C_Q_MHz": {"r²SCAN": -16.9, "LAK": -17.1, "HSE06": -17.6}, "η": {"r²SCAN": 0.34, "LAK": 0.34, "HSE06": 0.29}}], "other_atoms_within_4_Å": {"columns": "the atom (and its neighbours), its distance from the defect in Å, C_Q in MHz in the perfect film in r²SCAN, the same here in r²SCAN, LAK and HSE06, and η here in r²SCAN", "rows": ["O 120 (Zn4) 2.00 2.79 -2.53 -2.50 -2.50 0.98", "Zn 58 (4 O) 2.34 47.5 30.6 31.0 31.2 0.83", "O 92 (In2GaZn) 2.42 -2.22 -2.14 -2.12 -2.18 0.82", "In 10 (6 O, was 5 O) 2.53 -239 -222 -219 -232 0.30", "Zn 65 (5 O) 2.56 13.1 -12.7 -13.1 -13.2 0.72", "Ga 31 (4 O) 2.61 17.6 18.4 18.5 19.1 0.76", "O 164 (InGaZn2) 2.68 -1.06 1.25 1.20 1.27 0.73", "O 104 (Ga2Zn2) 2.73 -4.25 -4.30 -4.12 -4.48 0.53", "Zn 60 (4 O) 2.76 20.4 -18.4 -18.7 -19.4 0.99", "O 163 (InGa2Zn) 2.85 -1.99 -2.08 -1.97 -2.17 0.72", "Zn 66 (5 O) 3.07 -18.5 -17.0 -17.5 -17.5 0.97", "O 140 (InGa2Zn2) 3.25 1.46 2.29 2.20 2.40 0.23", "O 103 (Ga2Zn) 3.32 5.37 5.46 5.14 5.64 0.40", "O 128 (InGaZn2) 3.47 3.50 3.73 3.50 3.87 0.15", "O 167 (In2GaZn) 3.60 -3.56 2.73 2.60 2.79 0.91", "O 116 (In2GaZn) 3.67 3.39 3.33 3.24 3.46 0.49", "Ga 28 (6 O) 3.79 12.1 11.0 11.1 11.3 0.61", "O 160 (InGaZn2) 3.80 1.46 1.42 1.36 1.43 0.70", "In 0 (6 O) 3.88 -182 -181 -180 -192 0.62"]}, "run_times": ["r²SCAN ground state, with core levels and field gradients, in VASP, 2 runs (168 to 169 atoms): 497 to 735 s each on 16 vCPUs (Intel Xeon).", "LAK ground state, with core levels and field gradients, in VASP (169 atoms): 854 s on 16 vCPUs (AMD EPYC).", "HSE06 ground state, with core levels and field gradients, in VASP (169 atoms): 2,786 s on 16 vCPUs (Intel Xeon)."]}